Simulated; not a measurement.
{"material": "amorphous Si₅₁Al₄₉ oxynitride with 12% N", "nominal_atomic_percent": {"Al": 18.45, "N": 7.48, "O": 54.86, "Si": 19.2}, "how_its_cells_were_made": "The learned potential PET-MAD-S 1.6 cooled 6 melts of about 100 atoms (starting temperature 3800 to 4300 K) at 84 to 95 K/ps, with its pressure corrected to DFT's, to 45% of their starting temperature, and then to 300 K in a few ps. VASP, in r²SCAN+rVV10 without spin, then relaxed each glass's atoms and volume at 0 K. Springs kept the hot anions from pairing. So fast a quench leaves more disorder than a real glass has, and the composition may really crystallise or unmix.", "cell": "Number 4 of 6. One cell's values scatter about the glass's.", "atoms_in_the_cell": {"Al": 18, "N": 8, "O": 53, "Si": 19}, "structure": {"method": "A learned potential's quench, last relaxed in r²SCAN+rVV10 by our DFT code.", "cubic_cell_side_angstrom": 10.816, "positions_angstrom": {"Al": [[9.06, 4.03, 2.58], [7.91, 8.85, 6.88], [6.84, 3.68, 6.58], [7.07, 2.32, 3.84], [3.81, 3.49, 6.83], [3.98, 8.8, 6.52], [1.39, 10.8, 2.78], [4.04, 3.65, 3.66], [10.19, 10.6, 8.83], [2.14, 8.33, 4.38], [7.45, 8.39, 3.7], [2.81, 4.02, 9.47], [10.48, 8.74, 2.4], [6.9, 0.98, 8.53], [10.69, 8.11, 7.87], [6.63, 5.14, 3.99], [0.18, 4.03, 9.99], [1.77, 6.73, 9.81]], "N": [[9.5, 8.1, 6.54], [9.5, 3.24, 9.34], [7.14, 7.87, 8.21], [3.16, 5.69, 10.16], [4.8, 5.17, 4.28], [0.88, 9.74, 7.95], [1.47, 1.22, 1.49], [9.26, 8.41, 3.68]], "O": [[5.34, 2.97, 6.39], [6.44, 8.82, 2.36], [6.56, 6.9, 4.36], [3.57, 2.95, 8.43], [0.55, 2.71, 4.69], [1.67, 8.41, 10.11], [9.42, 8.9, 9.09], [6.93, 5.36, 7.01], [0.03, 0.11, 10.31], [2.97, 3.37, 2.35], [5.09, 7.47, 0.45], [9.71, 4.79, 1.12], [0.26, 5.84, 10.25], [7.58, 2.46, 7.69], [1.12, 6.79, 7.99], [3.05, 5.14, 6.88], [3.82, 7.8, 4.65], [9.54, 3.41, 6.48], [10.36, 7.52, 1.22], [9.75, 2.05, 0.82], [0.74, 7.5, 4.89], [7.25, 10.61, 7.21], [5.69, 3.02, 2.74], [7.24, 8.96, 10.71], [7.37, 4.9, 2.37], [6.64, 0.94, 4.73], [7.3, 3.09, 0.39], [9.77, 4.68, 4.02], [5.57, 5.94, 9.13], [1.65, 1.09, 6.46], [1.5, 9.03, 2.89], [2.42, 9.4, 5.79], [0.58, 5.06, 6.0], [2.27, 0.72, 4.03], [8.1, 0.96, 9.82], [5.11, 7.17, 6.58], [3.89, 1.83, 0.4], [2.91, 10.75, 9.73], [1.7, 3.33, 10.76], [7.12, 9.21, 5.28], [3.12, 2.95, 5.14], [5.32, 4.83, 0.7], [9.82, 1.02, 7.68], [7.28, 3.78, 4.87], [8.45, 2.45, 2.88], [10.46, 10.5, 2.08], [5.38, 0.79, 9.23], [1.22, 4.3, 8.5], [0.04, 10.02, 5.27], [4.93, 10.14, 0.56], [8.56, 6.68, 10.32], [4.88, 10.22, 6.12], [3.44, 8.7, 8.16]], "Si": [[10.48, 3.97, 5.25], [9.84, 6.26, 0.44], [4.75, 6.05, 10.54], [2.3, 9.44, 9.03], [4.31, 0.48, 10.36], [10.21, 8.42, 5.07], [10.79, 0.81, 0.9], [2.53, 2.43, 1.12], [1.2, 10.35, 6.37], [1.51, 5.34, 7.25], [8.04, 8.07, 9.63], [4.95, 6.67, 4.94], [9.26, 2.53, 7.81], [8.6, 2.34, 10.52], [6.38, 3.9, 1.45], [6.2, 6.54, 7.79], [5.9, 8.86, 0.85], [6.36, 10.6, 5.76], [1.88, 1.88, 5.04]]}}, "density": {"method": "The volume that VASP's r²SCAN+rVV10 gave after the learned potential's quench.", "known_error": "It was 4% from the measured density (root mean square) in 45 oxide glasses and dense films.", "g_per_cm3": 2.6}, "thermal_conductivity": {"method": "Calculated by the harmonic theory of Allen and Feldman, in r²SCAN+rVV10 without spin, by our plane-wave PAW DFT code. That relaxed the cell's atoms again at its volume, to 0.003 eV/Å, and found its force constants by perturbation theory, at 500 eV and Γ. They were interpolated to 4×4×4 wavevectors, with the long-ranged forces of the Born charges. A mode's diffusivity sums its couplings to the others by the heat flux, and we gave that sum's delta function a Gaussian's standard deviation of 1.6 meV, which is four spacings of the lower half of the modes. The modes have Bose–Einstein statistics, and the structure is frozen at every temperature. Anharmonicity, the long free paths of sound waves, any electrons' heat and a film's interfaces are left out.", "known_error": "It usually reads low, and it failed its check on films. For about 55 bulk oxide glasses at room temperature, it gave a median 0.8 of the measured value, and 0.65 to 1.1 for eight in ten. About a quarter of those were measured as diffusivities, which we multiplied by our own heat capacities. For 19 oxide and nitride films the median was 0.8 too, but that range was 0.5 to 1.6, and it predicted the changes between one laboratory's films no better than assuming none. In–Zn and In–Ga–Zn oxides read 0.45 to 0.75, and no oxide of Hf or Zr could be checked. Other temperatures are nearly unchecked, and the cold values can be much lower still, as Si₃N₄'s was at 100 K.", "at_300_k_w_per_m_k": 1.06, "along_x_y_and_z_at_300_k_w_per_m_k": [1.07, 0.979, 1.13], "by_temperature_w_per_m_k": {"100 K": 0.461, "150 K": 0.685, "200 K": 0.849, "250 K": 0.968, "300 K": 1.06, "400 K": 1.18, "500 K": 1.25, "600 K": 1.3}}, "dielectric_response": {"method": "Perturbation theory in r²SCAN+rVV10 by our DFT code, on a shifted 2×2×2 mesh, with the ions' part from the harmonic modes at Γ. One soft mode can dominate that part in a cell.", "known_error": "These weren't themselves checked against measurements. In 356 oxide cells both constants were a median 2% above those of a method in VASP, whose static constant erred by about 25% against measured oxides. That one was 1.6 to 1.8 times too high for five of nine films with much La or Zr, and only 0.4 to 0.6 of the four highest measured constants, those of Nb₂O₅, SrTa₂O₆, LaLuO₃ and a bismuth borate.", "electronic_dielectric_constant": 2.57, "static_dielectric_constant": 5.73, "mean_born_charges_e": {"Al": 2.65, "N": -2.01, "O": -1.74, "Si": 3.21}}, "run_times": ["r²SCAN+rVV10 relaxation, perturbation theory with a field and Allen–Feldman sums in our DFT code (98 atoms): 368 s on 16 vCPUs (AMD EPYC)."]}